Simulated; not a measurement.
{"formula": "LaCoNiH6", "space_group": "P-6m2", "property": "band gap", "method": {"name": "HSE06, without phonons or spin–orbit coupling", "program": "dft", "known_error": "In our tests HSE06 closed several narrow gaps, of up to 0.3 eV, and an optical one of 0.75 eV. A zero can also be false where the real crystal has a lower symmetry."}, "notes": ["The run keeps the crystal's symmetry, so it could miss a gap that needs orbitals or charges to order.", "The remaining notes are on the crystal's structure and ground state.", "r²SCAN can give a metal moments that are too large, or that the real one lacks, and can choose the wrong order.", "r²SCAN puts the magnetic metals Cr, Fe and Co too low in energy beside many of their compounds, so this crystal's energy above the hull may be too high."], "caution": "The crystal's structure or ground state is in some doubt; see the notes after the results.", "structure": {"cell": {"a": 4.446, "c": 4.444}, "sites": [["La", "1a", 0, 0, 0], ["Co", "1d", "1/3", "2/3", 0.5], ["Ni", "1f", "2/3", "1/3", 0.5], ["H", "6n", 0.4987, 0.5013, 0.2685]], "relaxed_in": "r²SCAN", "starting_structure": "a calculated one from the Alexandria database"}, "values": {"band_gap_eV": 0.0}, "ground_state": {"method": "r²SCAN", "program": "dft", "energy_above_hull_meV_per_atom": 46, "band_gap_eV": 0.0, "magnetic_order": "ferromagnetic", "kind_of_order_is_decided_in_this_method": false}, "notes_on_the_results": {"notes": ["Neither spin has a gap at the Fermi level in HSE06.", "The remaining notes are on the crystal's structure and ground state.", "The magnetic order is undecided, since an order that lay near or below parallel spins in rougher runs has no final run on this structure.", "A distortion to a lower symmetry strains the crystal by up to 0.4% and shifts atoms by up to 0.04 Å, which is averaged out in the structure that is given."]}, "run_times": {"this_property": ["HSE06 single point with band energies, 2 runs (9 atoms, 216 k-points, bands at 10 k-points, spin-polarised): 74 to 77 s each on 16 vCPUs (Intel Xeon).", "PBEsol+U single point, 4 runs (9 atoms, 36 k-points, spin-polarised): 8 to 22 s each on 4 vCPUs (Intel Xeon), summing to 54 s.", "PBEsol+U search for the lowest filling of the orbitals (9 atoms, 36 k-points, spin-polarised, light settings): 22 s on 4 vCPUs (Intel Xeon).", "Together these used 45 vCPU-minutes."]}}